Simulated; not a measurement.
{"formula": "C18H28Cl4N4O10S2Zn", "space_group": "P-1", "property": "spin–orbit splittings at the band edges", "method": {"name": "r²SCAN with spin–orbit coupling", "program": "dft", "known_error": "In our tests on 11 semiconductors with no atom heavier than tellurium, r²SCAN's split-off energies were typically 5% under the measured ones (in Carrier and Wei, arXiv:cond-mat/0403409), while its gaps are usually too narrow, and its spin splittings have had only one test against measurement (Sakano et al., arXiv:1205.3005)."}, "notes": ["The bands, and so the gap, were made self-consistent with spin–orbit coupling, with no atom moved.", "The crystal has an inversion, which with time reversal keeps every level twofold, so no band's spins are split.", "Coordinates of k are in the reciprocal axes of the conventional cell.", "The remaining notes are on the crystal's structure and ground state.", "The gap in r²SCAN+rVV10 is typically 20 to 30% too narrow, by our tests."], "values": {"r²SCAN_gap_without_the_coupling_eV": 3.64, "r²SCAN_gap_with_the_coupling_eV": 3.64, "valence_top_at": "near k = (−0.5, 0.5, 0.17)", "conduction_bottom_at": "zone-boundary point k = (−0.5, 0.5, 0.5)", "valence_spin_splitting_meV": 0, "valence_spin_splitting_coefficient_α_eV_Å": 0, "conduction_spin_splitting_meV": 0, "conduction_spin_splitting_coefficient_α_eV_Å": 0}, "structure": {"cell": {"a": 7.912, "b": 9.174, "c": 9.801, "alpha": 88.05, "beta": 96.67, "gamma": 108.41}, "sites": [["N", "2i", 0.3102, 0.2811, 0.7056], ["N", "2i", 0.3164, 0.7156, 1.0015], ["H", "2i", 0.1065, 0.7215, 0.1026], ["H", "2i", 0.1219, 0.3961, 0.7188], ["H", "2i", 0.2136, 0.4138, 0.5589], ["H", "2i", 0.1813, 0.517, 0.103], ["H", "2i", 0.3461, 0.5165, 0.7039], ["H", "2i", 0.303, 0.0822, 0.8083], ["H", "2i", 0.2474, 0.4847, 0.943], ["H", "2i", 0.4096, 0.5398, 0.089], ["H", "2i", 0.4353, 0.2835, 0.529], ["H", "2i", 0.4445, 0.2619, 0.0809], ["H", "2i", 0.4949, 0.9073, 0.9177], ["H", "2i", 0.4207, 0.6191, 0.3279], ["H", "2i", 0.499, 0.1759, 0.6687], ["H", "2i", 0.3768, 0.7571, 0.7988], ["Zn", "1a", 0, 0, 0], ["C", "2i", 0.0513, 0.1168, 0.3992], ["C", "2i", 0.0874, 0.8894, 0.5219], ["C", "2i", 0.1404, 0.0073, 0.4255], ["C", "2i", 0.2063, 0.787, 0.0363], ["C", "2i", 0.2426, 0.4094, 0.6704], ["C", "2i", 0.2368, 0.171, 0.7919], ["C", "2i", 0.2872, 0.5553, 0.036], ["C", "2i", 0.4657, 0.2799, 0.6403], ["C", "2i", 0.4432, 0.7836, 0.9033], ["O", "2i", -0.0121, 0.3344, 0.235], ["O", "2i", 0.1039, 0.1646, 0.8518], ["O", "2i", 0.1385, 0.1702, 0.1485], ["O", "2i", 0.2144, 0.9203, 0.9991], ["O", "2i", 0.2967, 0.3578, 0.3249], ["S", "2i", 0.1232, 0.2593, 0.2655], ["Cl", "2i", 0.1939, 0.7515, 0.5321], ["Cl", "2i", 0.3239, 0.0174, 0.3433]], "relaxed_in": "r²SCAN+rVV10", "starting_structure": "a measured one from the Crystallography Open Database"}, "ground_state": {"method": "r²SCAN+rVV10", "program": "dft", "energy_above_hull_meV_per_atom": 275, "magnetic_order": "none"}, "notes_on_the_results": {"notes": ["Without the coupling, neither edge is a threefold level that lies clear of the other bands, so no split-off energy is given.", "The remaining notes are on the crystal's structure and ground state.", "Its volume ends 6% smaller than in the measured structure from which it began. The calculation leaves out thermal and zero-point expansion."]}, "run_times": {"this_property": ["r²SCAN single point, 2 runs (67 atoms): 10 s (18 k-points) and 21 s (60 k-points) on 16 vCPUs (AMD EPYC).", "r²SCAN single point with band energies, 2 runs (67 atoms, 18 k-points): 24 s (bands at 45 k-points) and 37 s (bands at 96 k-points) on 16 vCPUs (AMD EPYC).", "r²SCAN+SOC single point with band energies (67 atoms, 18 k-points, with a search for the band edges over many further k-points): 49 s on 16 vCPUs (AMD EPYC).", "Together these used 38 vCPU-minutes."]}}